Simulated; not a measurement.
{"formula": "Ti6CrBi2", "space_group": "P-62m", "property": "orbital make-up of the electronic states", "method": {"name": "r²SCAN, with Löwdin's projections of the states", "program": "our DFT code", "known_error": "In our tests on 61 crystals, our DFT code and VASP agreed within 0.05 eV on a centre and 1 point on a share nine times in ten, but another choice of orbitals often changes a share by 10 to 60% of itself, and typically moves a centre by 0.1 eV, or by 0.3 for an early metal's d and 0.7 for a metal's p."}, "notes": ["Our DFT code projects the states on free atoms' orbitals, made orthogonal by Löwdin's method, and our own script averages over energy, so counts and shares are approximate.", "A shell's centre is the mean energy of the middle 80% of its filled states, over all its element's atoms, and its marks are the means around their 10% and 90% points. Its count includes its share of the bonds, so a formally empty shell has one too.", "Energies are from the Fermi level, and states are counted down to −17 eV. A shell may have gaps between its marks, so its centre is a mean and needn't be a level. Weight in a distant band can pull a mark far out, and the centre too.", "Densities of states are of both spins, and are converged to about 5%, except beside narrow peaks and in dips. Those at the Fermi level are averaged over about 0.1 eV, so beside a steep edge they take in its tail.", "The rest of the states lies in shells that aren't named, such as most elements' outer s, or in no orbital, as between the atoms. Most metals' empty p shells aren't projected on, so their neighbours' counts and shares take in part of that weight.", "These states are calculated without spin–orbit coupling, which would split Bi 6p.", "The remaining notes are on the crystal's structure and ground state.", "r²SCAN puts the magnetic metals Cr, Fe and Co too low in energy beside many of their compounds, so one that has been made can seem unstable, most of all where that element is among its competing phases.", "A non-collinear magnetic order, of which none was calculated, may be lower.", "r²SCAN can give a metal moments that are too large, or that the real one lacks, and can choose the wrong order."], "caution": "The crystal's structure or ground state is in some doubt; see the notes after the results.", "values": {"filled_shells": {"Ti 3d": {"electrons_per_atom": 2.9, "centre_eV": -1.48, "lower_mark_eV": -3.5, "upper_mark_eV": -0.3}, "Cr 3d": {"electrons_per_atom": 5.2, "centre_eV": -2.1, "lower_mark_eV": -2.8, "upper_mark_eV": -1.0}, "Bi 6s": {"electrons_per_atom": 1.7, "centre_eV": -11.99, "lower_mark_eV": -12.8, "upper_mark_eV": -9.0}, "Bi 6p": {"electrons_per_atom": 3.8, "centre_eV": -3.75, "lower_mark_eV": -5.4, "upper_mark_eV": -1.6}}, "states_at_the_fermi_level_per_eV_per_atom": 0.73, "mean_states_per_eV_per_atom_in_ranges_from_the_fermi_level": {"−1.5 to 0 eV": 0.96, "−0.3 to 0 eV": 0.72, "0 to 0.3 eV": 0.85, "0 to 1.5 eV": 1.3}, "shares_at_the_fermi_level_percent": {"Ti 3d": 81, "Cr 3d": 10, "Bi 6p": 3, "the rest": 6}, "states_at_the_fermi_level_per_eV_per_atom_of_its_element": {"Ti 3d": 0.88, "Cr 3d": 0.67, "Bi 6s": 0.005, "Bi 6p": 0.09}}, "structure": {"cell": {"a": 7.493, "c": 3.481}, "sites": [["Ti", "3f", 0.3684, 0, 0], ["Ti", "3g", 0.7605, 0, 0.5], ["Cr", "1a", 0, 0, 0], ["Bi", "2d", "1/3", "2/3", 0.5]], "relaxed_in": "r²SCAN", "starting_structure": "a calculated one from the Open Quantum Materials Database"}, "ground_state": {"method": "r²SCAN", "program": "our DFT code", "energy_above_hull_meV_per_atom": 77, "magnetic_order": "antiferromagnetic"}, "notes_on_the_results": {"notes": ["Within 1.5 eV of the Fermi level the density of states, per eV and atom and averaged over about 0.1 eV, is highest (1.74) at +1.15 eV. Within 1.5 eV of the Fermi level it is lowest (0.66) at −0.10 eV.", "The remaining notes are on the crystal's structure and ground state.", "In its magnetic order, a distortion strains the crystal by up to 0.4% and shifts atoms by up to 0.03 Å, which is averaged out in the structure that is given."]}, "run_times": {"this_property": ["Our DFT code, r²SCAN single point with density of states (18 atoms, 6×6×6 k-mesh, 11×11×11 k-mesh for the density of states, spin-polarised): 3.8 min on 16 vCPUs (AMD EPYC)."]}}